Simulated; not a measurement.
{"formula": "C14H16N10O8S2", "space_group": "P-1", "property": "orbital make-up of the electronic states", "method": {"name": "r²SCAN+rVV10, with Löwdin's projections of the states", "program": "our DFT code", "known_error": "In our tests on 61 crystals, our DFT code and VASP agreed within 0.05 eV on a centre and 1 point on a share nine times in ten, but another choice of orbitals often changes a share by 10 to 60% of itself, and typically moves a centre by 0.1 eV, or by 0.3 for an early metal's d and 0.7 for a metal's p."}, "notes": ["Our DFT code projects the states on free atoms' orbitals, made orthogonal by Löwdin's method, and our own script averages over energy, so counts and shares are approximate.", "A shell's centre is the mean energy of the middle 80% of its filled states, over all its element's atoms, and its marks are the means around their 10% and 90% points. Its count includes its share of the bonds, so a formally empty shell has one too.", "What a shell has below the lowest energy that is counted, as in the 2s bands of N, O and F, is left out, so its count can be short.", "Energies are from the valence-band top, and states are counted down to −12 eV. A shell may have gaps between its marks, so its centre is a mean and needn't be a level. Weight in a distant band can pull a mark far out, and the centre too.", "The shares of the highest filled and the lowest empty state are means over any states that are degenerate with them. Those within 0.3 eV can differ, since a flatter band nearby can outweigh that state.", "The rest of the states lies in shells that aren't named, such as most elements' outer s, or in no orbital, as between the atoms.", "The remaining notes are on the crystal's structure and ground state.", "In a crystal of molecules, the gap in r²SCAN+rVV10 was typically 35 to 45% narrower than by G₀W₀ in our tests."], "values": {"filled_shells": {"C 2p": {"electrons_per_atom": 2.6, "centre_eV": -5.07, "lower_mark_eV": -9.1, "upper_mark_eV": -1.3}, "H 1s": {"electrons_per_atom": 0.6, "centre_eV": -5.4, "lower_mark_eV": -9.3, "upper_mark_eV": -3.1}, "O 2p": {"electrons_per_atom": 4.4, "centre_eV": -3.92, "lower_mark_eV": -8.6, "upper_mark_eV": -0.9}, "N 2p": {"electrons_per_atom": 2.9, "centre_eV": -4.72, "lower_mark_eV": -9.1, "upper_mark_eV": -1.2}, "S 3p": {"electrons_per_atom": 2.7, "centre_eV": -4.06, "lower_mark_eV": -6.1, "upper_mark_eV": -0.1}}, "shares_within_0.3_eV_of_the_valence_band_top_percent": {"O 2p": 40, "S 3p": 21, "C 2p": 15, "N 2p": 11, "H 1s": 4, "the rest": 9}, "shares_within_0.3_eV_of_the_conduction_band_bottom_percent": {"O 2p": 41, "N 2p": 33, "C 2p": 23, "the rest": 3}, "shares_of_the_highest_filled_state_percent": {"O 2p": 47, "S 3p": 26, "C 2p": 10, "H 1s": 4, "N 2p": 3, "the rest": 10}, "shares_of_the_lowest_empty_state_percent": {"O 2p": 39, "N 2p": 30, "C 2p": 27, "the rest": 3}}, "structure": {"cell": {"a": 6.478, "b": 8.41, "c": 10.313, "alpha": 68.14, "beta": 87.49, "gamma": 83.88}, "sites": [["C", "2i", 0.0045, 0.0261, 0.2189], ["C", "2i", 0.0242, 0.9064, 0.3587], ["C", "2i", 0.1512, 0.9364, 0.8866], ["C", "2i", 0.208, 0.4925, 0.8775], ["C", "2i", 0.214, 0.927, 0.405], ["C", "2i", 0.4124, 0.9618, 0.9889], ["C", "2i", 0.4531, 0.4963, 0.6577], ["H", "2i", 0.0846, 0.5342, 0.8], ["H", "2i", 0.1718, 0.5429, 0.9599], ["H", "2i", 0.2353, 0.3527, 0.9231], ["H", "2i", 0.2873, 0.8664, 0.5064], ["H", "2i", 0.3068, 0.5388, 0.601], ["H", "2i", 0.4291, 0.1109, 0.2947], ["H", "2i", 0.4172, 0.4491, 0.4087], ["H", "2i", 0.4802, 0.3566, 0.7032], ["O", "2i", 0.0536, 0.3151, 0.4437], ["O", "2i", 0.3005, 0.0432, 0.8711], ["O", "2i", 0.3036, 0.1731, 0.5869], ["O", "2i", 0.3839, 0.7713, 0.7227], ["N", "2i", 0.1197, 0.2013, 0.553], ["N", "2i", 0.1722, 0.1124, 0.1842], ["N", "2i", 0.168, 0.804, 0.0042], ["N", "2i", 0.2932, 0.0509, 0.298], ["N", "2i", 0.3402, 0.82, 0.0701], ["S", "2i", 0.4419, 0.5775, 0.7954]], "relaxed_in": "r²SCAN+rVV10", "starting_structure": "a measured one from the Crystallography Open Database"}, "ground_state": {"method": "r²SCAN+rVV10", "program": "our DFT code", "energy_above_hull_meV_per_atom": 431, "magnetic_order": "none"}, "run_times": {"this_property": ["Our DFT code, r²SCAN+rVV10 single point with density of states (50 atoms, 48 k-points, 378-point k-mesh for the density of states): 1.8 min on 16 vCPUs (AMD EPYC)."]}}